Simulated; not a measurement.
{"formula": "LaInBi3", "space_group": "P2_1/m", "property": "plasma frequency and Fermi velocity", "method": {"name": "r²SCAN+rVV10", "program": "The DFT code and BoltzTraP2 26.3.1", "known_error": "In our tests on 28 metals, its plasma frequencies missed the measured ones by 13% in the median and were mostly too high, most of all in the magnets Fe and FeSn, at 1.7 and 2.6 times the measured."}, "notes": ["BoltzTraP2 interpolated the bands from 3668 irreducible k-points. The sums over the Fermi surface are at 300 K, without spin–orbit coupling. The plasma frequency is Drude's, unscreened. All electrons are taken to have one mean free path λ, which isn't calculated. Correlations that make electrons heavier are left out."], "values": {"plasma_frequency_eV": 2.93, "rms_fermi_velocity_1e5_m_per_s": 5.84, "resistivity_times_mean_free_path_1e-16_ohm_m2": 36.0, "lowest_plasma_frequency_eV": 1.91, "highest_plasma_frequency_eV": 3.97, "resistivity_times_mean_free_path_along_best_axis_1e-16_ohm_m2": 21.0, "resistivity_times_mean_free_path_along_worst_axis_1e-16_ohm_m2": 73.1}, "structure": {"cell": {"a": 6.194, "b": 6.709, "c": 8.009, "beta": 104.19}, "sites": [["La", "2e", 0.2273, 0.25, 0.3723], ["In", "2e", 0.372, 0.25, 0.8128], ["Bi", "2a", 0, 0, 0], ["Bi", "2e", 0.6666, 0.25, 0.1828], ["Bi", "2e", 0.7988, 0.25, 0.5891]], "relaxed_in": "r²SCAN+rVV10", "starting_structure": "a calculated one from the Alexandria database"}, "ground_state": {"method": "r²SCAN+rVV10", "program": "dft", "energy_above_hull_meV_per_atom": 122, "magnetic_order": "none"}, "notes_on_the_results": {"notes": ["The plasma frequency is 3.97 eV along b, 2.52 at 6° from c and 1.91 at 6° from the normal to the bc plane, with a root mean square of 2.93. On their own k-mesh, these sums have 0.31 states per eV and atom at the Fermi level.", "The resistivity times λ is 21.0 × 10⁻¹⁶ Ω m² along b, 45.7 at 5° from c and 73.1 at 5° from the normal to the bc plane, with a harmonic mean of 36.0."]}, "run_times": {"this_property": ["r²SCAN+rVV10 single point with band energies, 10 runs (10 atoms, 150 k-points): from 9 s (bands at 78 k-points) to 2.2 min (bands at 1,834 k-points) on 16 vCPUs, summing to 8.7 min.", "BoltzTraP2, band interpolation and Boltzmann transport, 4 runs (10 atoms, 5 bands): from 4 s (78 irreducible k-points) to 14 s (1,335 irreducible k-points) on 4 vCPUs (AMD EPYC), summing to 30 s.", "BoltzTraP2, band interpolation and Boltzmann transport (10 atoms, 5 bands, 3,668 irreducible k-points): 31 s on 32 vCPUs (AMD EPYC).", "Together these used 2.6 vCPU-hours."]}}